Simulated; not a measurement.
{"series": "Exchange of hydroxide, oxide or water for H₄SiO₄, to give Mo(VI) with 1 × silicate, at a net charge of q", "what_changes": "the net charge q, by protons", "about": "These values are gathered from the members' own records, and the series may have further members that aren't given here. A pair of members is compared in the methods that have both. The methods disagree on it if two put it in opposite orders, each by more than any stated margin, and it's otherwise too close to tell if one is within that margin. Signs are counted likewise. A percentage is null where the mean size is within the margin. Agreement between methods doesn't show that they're right.", "quantities": [{"quantity": "log₁₀ K of exchange, with 12 outer waters", "methods_and_checks": ["Single points in def2-TZVPD and SMD water, with any CCSD(T) in a local approximation (DLPNO) and near its basis limit, on B3LYP-D4's structures and vibrations of the lowest forms that a learned potential proposed, at 25 °C. Any CCSD(T) has ωB97M-V's outer waters. All methods share their arrangements, which scatter by about 6 kJ/mol a solute, so small differences between members may be chance. We found too few measured constants of this sort to check it. As a rough guide, this is the check of our binding constants. Against 553 binding constants that were measured, or follow from measured constants, ωB97M-V's values with 12 outer waters were 2.5 powers of ten off on average (50% of their mean size), with a mean error of +1.8.", "The local approximation can err more for a metal's oxo ions than for other species. On seven such reactions it was within 0.04 eV of canonical CCSD(T) for four, and off by 1.0, 2.2 and 2.3 powers of ten for the rest, the last being for HMnO₄'s pKa with no outer waters, which it puts at −2.0 against the canonical −4.3 (about 50% off)."], "members": [{"member": "q = 0", "note": "[MoO₂(OH)₂(H₂O)] + H₄SiO₄ ⇌ [MoO₂(H₃SiO₄)(OH)(H₂O)₂].", "ωB97M-V": 4.0, "PBE0-D3(BJ)": 1.4, "r²SCAN-D4": 2.4, "CCSD(T)": 5.2}, {"member": "q = −1", "note": "[MoO₃(OH)]⁻ + H₄SiO₄ ⇌ [MoO₃(H₃SiO₄)]⁻ + H₂O.", "ωB97M-V": 1.2, "PBE0-D3(BJ)": 1.0, "r²SCAN-D4": -0.6, "CCSD(T)": 2.0}, {"member": "q = −2", "note": "[MoO₄]²⁻ + H₄SiO₄ ⇌ [MoO₃(H₂SiO₄)]²⁻ + H₂O.", "ωB97M-V": -4.0, "PBE0-D3(BJ)": -5.0, "r²SCAN-D4": -5.7, "CCSD(T)": -3.6}], "agreement": {"margin": 0.5, "all methods": {"on_each_member's_sign": {"agree": 2, "disagree": 1}, "on_each_pair's_order": {"agree": 2, "disagree": 0, "too_close_to_tell": 1}}, "PBE0-D3(BJ) against ωB97M-V": {"on_each_member's_sign": {"agree": 3, "disagree": 0}, "on_each_pair's_order": {"agree": 2, "disagree": 0, "too_close_to_tell": 1}, "mean_difference": -1.27, "mean_absolute_difference_as_percent_of_the_mean_size": 41.3, "mean_absolute_difference_in_changes_between_members_as_percent_of_their_mean_size": 30.0}, "r²SCAN-D4 against ωB97M-V": {"on_each_member's_sign": {"agree": 2, "disagree": 1}, "on_each_pair's_order": {"agree": 3, "disagree": 0}, "mean_difference": -1.7, "mean_absolute_difference_as_percent_of_the_mean_size": 55.4, "mean_absolute_difference_in_changes_between_members_as_percent_of_their_mean_size": 2.5}, "CCSD(T) against ωB97M-V": {"on_each_member's_sign": {"agree": 3, "disagree": 0}, "on_each_pair's_order": {"agree": 3, "disagree": 0}, "mean_difference": 0.8, "mean_absolute_difference_as_percent_of_the_mean_size": 26.1, "mean_absolute_difference_in_changes_between_members_as_percent_of_their_mean_size": 10.0}}}, {"quantity": "log₁₀ K of exchange, with no outer waters", "methods_and_checks": ["Single points in def2-TZVPD and SMD water, with any CCSD(T) in a local approximation (DLPNO) and near its basis limit, on B3LYP-D4's structures and vibrations of the lowest forms that a learned potential proposed, at 25 °C. Each species' form was chosen by ωB97M-V, allowing for outer waters, and so needn't be its lowest without them, or in another method. We found too few measured constants of this sort to check it. As a rough guide, this is the check of our binding constants. Against 553 binding constants that were measured, or follow from measured constants, ωB97M-V's values with no outer waters were 9.3 powers of ten off on average (185% of their mean size), with a mean error of +9.3.", "The local approximation can err more for a metal's oxo ions than for other species. On seven such reactions it was within 0.04 eV of canonical CCSD(T) for four, and off by 1.0, 2.2 and 2.3 powers of ten for the rest, the last being for HMnO₄'s pKa with no outer waters, which it puts at −2.0 against the canonical −4.3 (about 50% off)."], "members": [{"member": "q = 0", "note": "[MoO₂(OH)₂(H₂O)] + H₄SiO₄ ⇌ [MoO₂(H₃SiO₄)(OH)(H₂O)₂].", "ωB97M-V": -0.8, "PBE0-D3(BJ)": -1.1, "r²SCAN-D4": -0.3, "LC-ωPBE-D3(BJ)": -0.6, "CCSD(T)": 0.5}, {"member": "q = −1", "note": "[MoO₃(OH)]⁻ + H₄SiO₄ ⇌ [MoO₃(H₃SiO₄)]⁻ + H₂O.", "ωB97M-V": 0.8, "PBE0-D3(BJ)": 1.0, "r²SCAN-D4": 0.7, "LC-ωPBE-D3(BJ)": 1.4, "CCSD(T)": 1.6}, {"member": "q = −2", "note": "[MoO₄]²⁻ + H₄SiO₄ ⇌ [MoO₃(H₂SiO₄)]²⁻ + H₂O.", "ωB97M-V": -3.0, "PBE0-D3(BJ)": -3.5, "r²SCAN-D4": -3.8, "LC-ωPBE-D3(BJ)": -2.8, "CCSD(T)": -2.6}], "agreement": {"margin": 0.5, "all methods": {"on_each_member's_sign": {"agree": 2, "disagree": 0, "too_close_to_tell": 1}, "on_each_pair's_order": {"agree": 3, "disagree": 0}}, "PBE0-D3(BJ) against ωB97M-V": {"on_each_member's_sign": {"agree": 3, "disagree": 0}, "on_each_pair's_order": {"agree": 3, "disagree": 0}, "mean_difference": -0.2, "mean_absolute_difference_as_percent_of_the_mean_size": 21.7, "mean_absolute_difference_in_changes_between_members_as_percent_of_their_mean_size": 18.4}, "r²SCAN-D4 against ωB97M-V": {"on_each_member's_sign": {"agree": 2, "disagree": 0, "too_close_to_tell": 1}, "on_each_pair's_order": {"agree": 3, "disagree": 0}, "mean_difference": -0.133, "mean_absolute_difference_as_percent_of_the_mean_size": 30.4, "mean_absolute_difference_in_changes_between_members_as_percent_of_their_mean_size": 34.2}, "LC-ωPBE-D3(BJ) against ωB97M-V": {"on_each_member's_sign": {"agree": 3, "disagree": 0}, "on_each_pair's_order": {"agree": 3, "disagree": 0}, "mean_difference": 0.333, "mean_absolute_difference_as_percent_of_the_mean_size": 21.7, "mean_absolute_difference_in_changes_between_members_as_percent_of_their_mean_size": 10.5}, "CCSD(T) against ωB97M-V": {"on_each_member's_sign": {"agree": 2, "disagree": 0, "too_close_to_tell": 1}, "on_each_pair's_order": {"agree": 3, "disagree": 0}, "mean_difference": 0.833, "mean_absolute_difference_as_percent_of_the_mean_size": 54.3, "mean_absolute_difference_in_changes_between_members_as_percent_of_their_mean_size": 23.7}}}, {"quantity": "the product's shortest bond from the centre to that ligand, in Å", "methods_and_checks": ["B3LYP-D4 in C-PCM water, with no outer waters. Each species' form was chosen by ωB97M-V, allowing for outer waters, and so needn't be its lowest without them, or in another method."], "members": [{"member": "q = 0", "note": "In [MoO₂(H₃SiO₄)(OH)(H₂O)₂].", "B3LYP-D4": 1.947}, {"member": "q = −1", "note": "In [MoO₃(H₃SiO₄)]⁻.", "B3LYP-D4": 1.907}, {"member": "q = −2", "note": "In [MoO₃(H₂SiO₄)]²⁻.", "B3LYP-D4": 1.882}]}]}